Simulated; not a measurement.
{"formula": "Ba2RhO3F", "space_group": "P4/nmm", "property": "phonon spectrum", "method": {"name": "harmonic phonons by finite displacements in r²SCAN", "program": "The DFT code for the forces and phonopy 4.13 for the interpolation, with our own scripts for the force constants and sums", "known_error": "In our tests on crystals that r²SCAN makes metals without moments, the entropy at 298 K was typically 2% from the measured one and at worst 13% too low (13 crystals), the highest optical frequency at Γ, without any longitudinal shift, typically 4% and at worst 14% (14), and the zone's boundary wasn't tested."}, "notes": ["The force constants are from frozen waves at 6 distinct wavevectors, on a superlattice that is at least 8 Å across. The softest waves were calculated again with more k-points.", "The electrons are smeared by 0.15 eV, which weakens any anomaly that comes from the Fermi surface.", "On a superlattice under 10 Å across the displacements may be off by 5% or more, since it has few of the long waves on which they rest.", "The sums over the modes are given whether or not the crystal survives to each temperature, and leave out anharmonicity, thermal expansion and the electrons' part.", "The k-points can move a metal's low modes far: in our tests a denser mesh raised one by half in one metal, and made a large imaginary one real in another.", "An instability that the Fermi surface causes between the calculated wavevectors could be missed, as could a weak one to a uniform strain.", "The Debye temperature is that of a Debye spectrum with the same mean frequency, and can lie far from the usual one, which rests on the sound waves.", "The dispersion's lines are in the reciprocal axes of the conventional cell, and run from Γ up to the wave that doubles the primitive cell. A point with * is interpolated, which is least sure for the lowest branches, and can make a real mode imaginary. On a superlattice under 10 Å across, a low mode with * can be off by half or more, as one was in our test of HfVGe."], "caution": "Some of these results are doubtful; see the notes after them.", "structure": {"origin_choice": 2, "cell": {"a": 4.052, "c": 13.689}, "sites": [["Ba", "2c", 0.25, 0.25, 0.1063], ["Ba", "2c", 0.25, 0.25, 0.3777], ["Rh", "2c", 0.25, 0.25, 0.7696], ["O", "2c", 0.25, 0.25, 0.9141], ["O", "4f", 0.75, 0.25, 0.2531], ["F", "2c", 0.25, 0.25, 0.58]], "relaxed_in": "r²SCAN", "starting_structure": "a calculated one from the Open Quantum Materials Database"}, "values": {"has_imaginary_modes": false, "highest_frequency_cm-1": 610, "optical_frequencies_at_gamma_cm-1": [40, 40, 70, 70, 86, 86, 94, 113, 128, 128, 129, 129, 151, 153, 153, 155, 159, 163, 163, 203, 209, 209, 210, 217, 217, 283, 283, 283, 283, 359, 360, 424, 433, 483, 483, 483, 483, 589, 607], "frequencies_at_zone_boundary_cm-1": {"Z": [22, 22, 29, 29, 43, 63, 75, 75, 84, 84, 128, 128, 129, 129, 140, 145, 154, 154, 159, 161, 162, 162, 210, 210, 210, 216, 216, 220, 282, 282, 282, 282, 360, 360, 417, 441, 482, 482, 482, 482, 596, 607], "R": [71, 71, 82, 82, 86, 86, 97, 97, 105, 105, 135, 135, 140, 140, 153, 153, 164, 164, 176, 176, 183, 183, 208, 208, 239, 239, 247, 247, 260, 260, 336, 336, 365, 365, 375, 375, 490, 490, 562, 562, 596, 596], "X": [71, 71, 82, 82, 82, 82, 100, 100, 105, 105, 138, 138, 140, 140, 146, 146, 165, 165, 176, 176, 185, 185, 208, 208, 238, 238, 247, 247, 260, 260, 336, 336, 365, 365, 375, 375, 490, 490, 562, 562, 596, 596], "M": [94, 94, 101, 101, 102, 102, 104, 104, 114, 114, 120, 120, 140, 140, 143, 143, 143, 143, 175, 175, 185, 185, 195, 195, 200, 200, 257, 257, 268, 268, 321, 321, 322, 322, 351, 351, 550, 550, 572, 572, 610, 610], "A": [97, 97, 98, 98, 98, 98, 105, 105, 120, 120, 123, 123, 138, 138, 140, 140, 146, 146, 172, 172, 185, 185, 194, 194, 201, 201, 258, 258, 268, 268, 322, 322, 322, 322, 352, 352, 550, 550, 572, 572, 610, 610]}, "dispersion_cm-1": {"(ζ, 0, 0)": {"ζ = 0": [0, 0, 0, 40, 40, 70, 70, 86, 86, 94, 113, 128, 128, 129, 129, 151, 153, 153, 155, 159, 163, 163, 203, 209, 209, 210, 217, 217, 283, 283, 283, 283, 359, 360, 424, 433, 483, 483, 483, 483, 589, 607], "ζ = 1/4*": [44, 53, 63, 65, 74, 77, 86, 97, 100, 117, 123, 131, 134, 134, 144, 147, 157, 163, 169, 174, 181, 191, 194, 201, 222, 228, 245, 248, 267, 267, 308, 308, 352, 355, 402, 406, 486, 486, 531, 532, 582, 594], "ζ = 1/2": [71, 71, 82, 82, 82, 82, 100, 100, 105, 105, 138, 138, 140, 140, 146, 146, 165, 165, 176, 176, 185, 185, 208, 208, 238, 238, 247, 247, 260, 260, 336, 336, 365, 365, 375, 375, 490, 490, 562, 562, 596, 596]}, "(ζ, ζ, 0)": {"ζ = 0": [0, 0, 0, 40, 40, 70, 70, 86, 86, 94, 113, 128, 128, 129, 129, 151, 153, 153, 155, 159, 163, 163, 203, 209, 209, 210, 217, 217, 283, 283, 283, 283, 359, 360, 424, 433, 483, 483, 483, 483, 589, 607], "ζ = 1/4*": [61, 67, 75, 77, 91, 93, 94, 102, 110, 110, 117, 128, 141, 143, 151, 162, 170, 171, 185, 186, 189, 193, 195, 207, 211, 215, 249, 256, 265, 272, 323, 323, 336, 339, 377, 379, 529, 529, 535, 536, 580, 587], "ζ = 1/2": [94, 94, 101, 101, 102, 102, 104, 104, 114, 114, 120, 120, 140, 140, 143, 143, 143, 143, 175, 175, 185, 185, 195, 195, 200, 200, 257, 257, 268, 268, 321, 321, 322, 322, 351, 351, 550, 550, 572, 572, 610, 610]}, "(0, 0, ζ)": {"ζ = 0": [0, 0, 0, 40, 40, 70, 70, 86, 86, 94, 113, 128, 128, 129, 129, 151, 153, 153, 155, 159, 163, 163, 203, 209, 209, 210, 217, 217, 283, 283, 283, 283, 359, 360, 424, 433, 483, 483, 483, 483, 589, 607], "ζ = 1/4*": [13, 13, 26, 36, 36, 72, 72, 79, 85, 85, 127, 128, 128, 129, 129, 153, 153, 153, 155, 160, 163, 163, 204, 210, 210, 217, 217, 217, 283, 283, 283, 283, 359, 360, 420, 438, 482, 482, 482, 482, 592, 607], "ζ = 1/2": [22, 22, 29, 29, 43, 63, 75, 75, 84, 84, 128, 128, 129, 129, 140, 145, 154, 154, 159, 161, 162, 162, 210, 210, 210, 216, 216, 220, 282, 282, 282, 282, 360, 360, 417, 441, 482, 482, 482, 482, 596, 607]}}, "density_of_states": {"bin_width_cm-1": 40, "percent_of_modes": [1, 7, 17, 15, 15, 8, 8, 2, 9, 3, 1, 0, 4, 4, 5, 1]}, "mean_frequency_cm-1": 238, "mean_frequency_by_element_cm-1": {"Ba": 108, "Rh": 217, "O": 355, "F": 170}, "debye_temperature_of_the_mean_frequency_K": 457, "widest_gap_cm-1": 41, "branch_groups": [{"branches": 36, "range_cm-1": [0, 441], "kinetic_energy_percent": {"O": 35, "Ba": 33, "F": 17, "Rh": 15}}, {"branches": 4, "range_cm-1": [482, 572], "kinetic_energy_percent": {"O": 93}}, {"branches": 2, "range_cm-1": [580, 610], "kinetic_energy_percent": {"O": 90, "Rh": 10}}], "zero_point_energy_meV_per_atom": 44.3, "vibrational_free_energy_meV_per_atom": {"50 K": 44, "100 K": 41, "200 K": 26, "298 K": 1, "600 K": -115, "1000 K": -328}, "vibrational_entropy_J_per_K_mol_atoms": {"50 K": 2.6, "100 K": 8.9, "200 K": 20.1, "298 K": 28.3, "600 K": 44.4, "1000 K": 56.9}, "isochoric_heat_capacity_J_per_K_mol_atoms": {"50 K": 5.7, "100 K": 12.7, "200 K": 19.2, "298 K": 21.8, "600 K": 24.0, "1000 K": 24.6}, "isochoric_specific_heat_at_298_K_J_per_g_K": 0.343, "mean_on_site_force_constant_N_per_m": {"Ba": 109, "Rh": 377, "O": 139, "F": 34}, "rms_displacement_along_one_axis_at_298_K_Å": {"Ba": 0.084, "Rh": 0.067, "O": 0.096, "F": 0.131}, "rms_displacement_along_one_axis_at_0_K_Å": {"Ba": 0.036, "Rh": 0.032, "O": 0.061, "F": 0.075}, "rms_displacement_by_axis_at_298_K_Å": {"Ba": {"c": 0.084, "perpendicular to c": 0.084}, "Rh": {"c": 0.081, "perpendicular to c": 0.059}, "O": {"c": 0.099, "perpendicular to c": 0.095}, "F": {"c": 0.133, "perpendicular to c": 0.13}}}, "ground_state": {"method": "r²SCAN", "program": "dft", "energy_above_hull_meV_per_atom": 58, "magnetic_order": "none"}, "notes_on_the_results": {"notes": ["The zone's boundary is listed only where a wave doubles the cell. The softest mode there has 62% of its kinetic energy on Ba, 24% on Rh and 12% on O, and moves the atoms mostly perpendicular to c.", "It's calculated as a metal, without LO–TO splitting, so if the real crystal has a gap, the top of each band of modes may be too low.", "The remaining notes are on the crystal's structure and ground state.", "In r²SCAN, a gap as narrow as this crystal's is often half the real one, or less."]}, "run_times": {"this_property": ["r²SCAN single point (14 atoms, 256 k-points): 29 s on 4 vCPUs (Intel Xeon).", "r²SCAN single point, 47 runs: from 9 s (14 atoms, 800 k-points) to 3.0 min (28 atoms, 400 k-points) on 16 vCPUs, summing to 40 min.", "phonopy, phonon spectrum and thermal properties from given force constants (14 atoms): 2 s on 4 vCPUs (AMD EPYC).", "phonopy, phonon density of states from given force constants (14 atoms): 2 s on 4 vCPUs (AMD EPYC).", "phonopy, phonon dispersion from given force constants (14 atoms): 2 s on 4 vCPUs (AMD EPYC).", "Together these used 11 vCPU-hours."]}}